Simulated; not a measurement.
{"subject": "A step of wet etching: the Si–Si bond of SiF₃–SiH₂SiH₃, attacked in water by H₂O₂, as an oxidant, with 3 further water molecules", "context": "The cluster is a free molecule that stands for one site of silicon, with no lattice to hold it. The etchant is met in peroxide baths. Clusters and etchants are crossed systematically, so this needn't be a workable etch, and one step's rate isn't a film's etch rate.", "cluster_smiles": "F[Si:1](F)(F)[SiH2:2][SiH3]", "etchant_smiles": "[OH:3][OH:4]", "numbered_atoms": "1 is the centre, 2 leaves it, and 3 or an atom like it attacks, and parts from 4. Protons on N, O, S and halogens are free to move, so the names are of the starting forms.", "total_charge": 0, "method": {"search": "A learned potential (OrbMol-v2), with a correction for the solvent that we fitted to DFT, searched at random for the complexes, intermediates and saddles, with protons passing directly or by way of the other molecules. It kept only paths on which the named etchant breaks the named bond, though a water may bind the centre too, and which leave the cluster's other bonds whole. So an attack by another of the molecules, on another bond or on a capping group may be faster. Most of that search ran on a quicker network that we taught to copy the potential, which then refined the lowest. All structures are closed shells, so no path by way of radicals, or of the solid's own electrons and holes, was searched.", "structures_and_vibrations": "B3LYP-D4 in PySCF, in a C-PCM continuum of water with SMD's radii (but at least 2 Å for metals), then converged the lowest candidates, followed each saddle downhill to both its ends by relaxations in short steps, and gave the vibrations, by differences of its forces. Its basis is def2-SVP on H to F, and def2-TZVP on heavier atoms without the main groups' f functions, with diffuse functions on N, chalcogens and halogens. Every structure, vibration and energy here is from DFT or beyond. ", "energies": "Final energies are single points by PySCF, in the def2-TZVPD basis with density fitting, in SMD's continuum of water at 25 °C, with SMD18's radii for Br and I and at least 2 Å for each metal. Elements past Kr have def2's scalar-relativistic core potentials, and there is no other relativity, no spin–orbit coupling and no counterpoise correction. The second continuum is C-PCM, with 1.2 times the van der Waals radii (1.32 Å for H, and at least 2.4 Å for metals) and no surface tensions. The values in a vacuum are on the same structures. There most ions with two or more negative charges don't bind their last electrons, which only the basis holds in. CCSD(T) is a composite estimate of its basis limit in a vacuum, with ωB97M-V's solvation energy added: Hartree–Fock in quadruple zeta, MP2's correlation extrapolated from triple and quadruple zeta (both by PySCF), and Psi4's DLPNO-CCSD(T) less its local MP2 in triple zeta, with its normal cut-offs, but for a tight one on pairs and looser ones on triples. The bases are jun-cc-pV(n+d)Z for H, B to F and Al to Cl, cc-pwCVnZ for the d block, and aug-cc-pwCVnZ less its highest diffuse shell for the heavier p block, with core potentials from Cu on. The d block's outer cores and the heavier p block's d shells are correlated, and other cores are frozen. On 14 small reactions of ours, the local approximation was 0.014 eV (0.6% of their mean size) from canonical CCSD(T) on average, and at most 0.04 eV (3%), and bound every complex a little too weakly.", "charges_and_bond_orders": "Charges, Wiberg's bond orders (both in intrinsic atomic orbitals) and frontier levels are ωB97M-V's in SMD. Atoms are numbered by their lines in that point's own structure, and angles are in degrees.", "free_energies": "A free energy adds to each method's energy the zero-point and thermal terms of a rigid rotor and harmonic oscillator, with Grimme's free-rotor entropy for soft modes, at 1 mol/L. Each state is the lowest arrangement that was found for it, with no symmetry number or entropy of conformers, so values are for one bond. Changes of conformer and of hydrogen bonds, the moves of protons away from an intermediate's centre or within the reactants' and products' complexes, and a metal's uptake of water are all taken to be fast.", "barriers_and_rates": "The barrier is the largest rise in free energy along the path, from the separate reactants, their complex, or any intermediate that is reached before that rise's top. B3LYP-D4, with estimated thermal terms, judges which minima off the path are so reached. But where such a minimum seemed deep enough to raise the barrier, and its way in lay within about 30 kJ/mol of that top, ωB97M-V at 25 °C settles it for all methods. Every method's barrier is along the path that is lowest by ωB97M-V, which needn't be its own lowest. Rates are Eyring's, with no tunnelling or recrossing. The continuum is that of pure water at 25 °C at every temperature, which is a rough stand-in for a hot or concentrated bath, and its own entropy is counted in the energy. Bringing molecules together costs a gas's entropy here, so a barrier from the separate reactants probably grows too fast with temperature, by roughly 15 kJ/mol in 100 K, and these rates give no reliable activation energy."}, "known_errors": "These calculations missed their check against measurements, in every method. On 31 measured rates of molecules in water, ωB97M-V's barriers are 13 kJ/mol (17%) off on average, which is over a hundredfold in rate. It orders 49 of 53 clearly different pairs of molecules' rates rightly, but its differences are about as far off as the measured ones are large. Against 19 etch rates of Si, Ge and their compounds, each taken as one site's barrier, it's 27 kJ/mol (30%) off, and orders only 16 of 21 clear pairs rightly, so it doesn't predict selectivities. Its 22 activation energies are 30 kJ/mol (51%) too low on average. No molecule tested an oxidation, fluoride's attack on Si, or any bond of Si or Ge but Si–O, and nothing tested HfO₂, ZrO₂, a low-k film or any III–V compound but AlN. For Si–Si and Si–H bonds, ωB97M-V's barriers are 4 kJ/mol (5%) off on average against five etch rates of silicon, in baths with no oxidant. In our oxidations by peroxides, ωB97M-V is on average 14 kJ/mol (about 12% of the barrier) above CCSD(T) at 100 highest saddles whose O–O is over 1.7 Å, by up to 49, but on average level with it at 292 shorter ones. So a barrier with a long O–O is probably too high, and its choice between two mechanisms with unlike O–O lengths is unreliable. The products' complex is the lowest oxidised form that was found, which may lie further steps beyond the last saddle. In our own tests, three new searches in place of the one, with an earlier and less thorough way of following them up, moved 102 barriers by 4 kJ/mol (6%) on average, 13 of them by over 10, and by at most 26. Converging and vibrating the structures again in a triple-zeta basis on every atom moved 21 smaller cases' barriers by 1.2 kJ/mol (1.4%) on average, and by at most 4. The forces leave out the grid's response. Adding it, on a finer grid, moved 34 structures' free energies by 0.3 kJ/mol on average (0.4% of a typical barrier), and by at most 3.", "separate_reactants": {"about": "The zero of every level is the cluster alone at 1 mol/L, and the etchant together with its waters at 1 mol/L, each in the continuum.", "cluster": {"centre": "Si2", "centre's_charge": 1.7, "centre's_neighbours": [{"atoms": "Si2–Si5", "group": "SiH₂(Si), which leaves", "length_ang": 2.327, "bond_order": 0.93, "charge": 0.14}, {"atoms": "Si2–F1", "group": "F", "length_ang": 1.604, "bond_order": 0.64, "charge": -0.58, "hydrogen_bonds_accepted": 0, "angle_from_the_leaving_atom": 113}, {"atoms": "Si2–F3", "group": "F", "length_ang": 1.604, "bond_order": 0.64, "charge": -0.58, "hydrogen_bonds_accepted": 0, "angle_from_the_leaving_atom": 113}, {"atoms": "Si2–F4", "group": "F", "length_ang": 1.604, "bond_order": 0.65, "charge": -0.57, "hydrogen_bonds_accepted": 0, "angle_from_the_leaving_atom": 115}], "highest_filled_eV": -10.475, "lowest_empty_eV": 0.855}, "etchant_with_its_waters": {"molecules": "H₂O₂ + 3 H₂O", "highest_filled_eV": -10.452}}, "mechanism": "oxidation in several steps", "lowest_path_found": [{"point": "the reactants' complex", "molecules": "Si₃H₅F₃ + H₂O₂ + 3 H₂O", "free_energy_at_25_C_kJ_per_mol": {"ωB97M-V": 25.9, "PBE0-D3(BJ)": 31.6, "r²SCAN-D4": 24.9, "LC-ωPBE-D3(BJ)": 30.7, "CCSD(T)": 33.1, "ωB97M-V in C-PCM": 26.7}, "energy_without_thermal_terms_by_ωB97M-V_kJ_per_mol": -29.0, "centre": "Si2", "centre's_charge": 1.67, "centre's_neighbours": [{"atoms": "Si2–Si5", "group": "SiH₂(Si), which leaves", "length_ang": 2.326, "bond_order": 0.93, "charge": 0.15}, {"atoms": "Si2–F1", "group": "F", "length_ang": 1.607, "bond_order": 0.64, "charge": -0.57, "hydrogen_bonds_accepted": 0, "angle_from_the_leaving_atom": 118}, {"atoms": "Si2–F3", "group": "F", "length_ang": 1.62, "bond_order": 0.62, "charge": -0.59, "hydrogen_bonds_accepted": 0, "angle_from_the_leaving_atom": 109}, {"atoms": "Si2–F4", "group": "F", "length_ang": 1.606, "bond_order": 0.64, "charge": -0.57, "hydrogen_bonds_accepted": 0, "angle_from_the_leaving_atom": 117}]}, {"point": "saddle 1", "what": "Between the two ends of its descents, Si2–O7 forms.", "unstable_mode_per_cm": "113i", "that_mode_mostly_changes": ["Si2–O7"], "free_energy_at_25_C_kJ_per_mol": {"ωB97M-V": 30.4, "PBE0-D3(BJ)": 32.5, "r²SCAN-D4": 25.2, "LC-ωPBE-D3(BJ)": 33.8, "CCSD(T)": 39.8, "ωB97M-V in C-PCM": 33.8}, "energy_without_thermal_terms_by_ωB97M-V_kJ_per_mol": -26.3, "centre": "Si2", "centre's_charge": 1.65, "centre's_neighbours": [{"atoms": "Si2–Si5", "group": "SiH₂(Si), which leaves", "length_ang": 2.336, "bond_order": 0.91, "charge": 0.14}, {"atoms": "Si2–F1", "group": "F", "length_ang": 1.613, "bond_order": 0.63, "charge": -0.58, "hydrogen_bonds_accepted": 0, "angle_from_the_leaving_atom": 125}, {"atoms": "Si2–F3", "group": "F", "length_ang": 1.614, "bond_order": 0.62, "charge": -0.58, "hydrogen_bonds_accepted": 0, "angle_from_the_leaving_atom": 120}, {"atoms": "Si2–F4", "group": "F", "length_ang": 1.646, "bond_order": 0.57, "charge": -0.61, "hydrogen_bonds_accepted": 0, "angle_from_the_leaving_atom": 98}, {"atoms": "Si2–O7", "group": "OH(O)", "length_ang": 2.256, "bond_order": 0.23, "charge": -0.4, "hydrogen_bonds_accepted": 0, "angle_from_the_leaving_atom": 83}]}, {"point": "intermediate 1", "what": "an adduct", "molecules": "Si₃H₇O₂F₃ + 3 H₂O", "free_energy_at_25_C_kJ_per_mol": {"ωB97M-V": 26.0, "PBE0-D3(BJ)": 27.9, "r²SCAN-D4": 19.2, "LC-ωPBE-D3(BJ)": 27.5, "CCSD(T)": 37.0, "ωB97M-V in C-PCM": 27.1}, "energy_without_thermal_terms_by_ωB97M-V_kJ_per_mol": -29.7, "centre": "Si2", "centre's_charge": 1.64, "centre's_neighbours": [{"atoms": "Si2–Si5", "group": "SiH₂(Si), which leaves", "length_ang": 2.339, "bond_order": 0.91, "charge": 0.13}, {"atoms": "Si2–F1", "group": "F", "length_ang": 1.661, "bond_order": 0.56, "charge": -0.62, "hydrogen_bonds_accepted": 0, "angle_from_the_leaving_atom": 96}, {"atoms": "Si2–F3", "group": "F", "length_ang": 1.626, "bond_order": 0.61, "charge": -0.59, "hydrogen_bonds_accepted": 0, "angle_from_the_leaving_atom": 120}, {"atoms": "Si2–F4", "group": "F", "length_ang": 1.626, "bond_order": 0.61, "charge": -0.58, "hydrogen_bonds_accepted": 0, "angle_from_the_leaving_atom": 127}, {"atoms": "Si2–O7", "group": "OH(O)", "length_ang": 2.054, "bond_order": 0.31, "charge": -0.39, "hydrogen_bonds_accepted": 0, "angle_from_the_leaving_atom": 87}]}, {"point": "saddle 2", "what": "Between the two ends of its descents, H17 moves from O7 to O11.", "unstable_mode_per_cm": "411i", "that_mode_mostly_changes": ["O11–H17", "O7–H17"], "free_energy_at_25_C_kJ_per_mol": {"ωB97M-V": 27.8, "PBE0-D3(BJ)": 26.3, "r²SCAN-D4": 15.2, "LC-ωPBE-D3(BJ)": 26.8, "CCSD(T)": 41.3, "ωB97M-V in C-PCM": 31.7}, "energy_without_thermal_terms_by_ωB97M-V_kJ_per_mol": -24.5, "note": "By ωB97M-V, with the thermal terms, it lies under a neighbouring minimum, and so is no barrier from that side.", "centre": "Si2", "centre's_charge": 1.65, "centre's_neighbours": [{"atoms": "Si2–Si5", "group": "SiH₂(Si), which leaves", "length_ang": 2.343, "bond_order": 0.9, "charge": 0.12}, {"atoms": "Si2–F1", "group": "F", "length_ang": 1.683, "bond_order": 0.53, "charge": -0.63, "hydrogen_bonds_accepted": 0, "angle_from_the_leaving_atom": 94}, {"atoms": "Si2–F3", "group": "F", "length_ang": 1.64, "bond_order": 0.59, "charge": -0.59, "hydrogen_bonds_accepted": 0, "angle_from_the_leaving_atom": 119}, {"atoms": "Si2–F4", "group": "F", "length_ang": 1.636, "bond_order": 0.6, "charge": -0.59, "hydrogen_bonds_accepted": 0, "angle_from_the_leaving_atom": 128}, {"atoms": "Si2–O7", "group": "OH(O)", "length_ang": 1.909, "bond_order": 0.4, "charge": -0.44, "hydrogen_bonds_accepted": 0, "angle_from_the_leaving_atom": 90}], "other_changing_bonds": [{"atoms": "O7–H17", "length_ang": 1.205, "bond_order": 0.42}, {"atoms": "O11–H17", "length_ang": 1.208, "bond_order": 0.41}]}, {"point": "intermediate 2", "what": "an adduct", "molecules": "Si₃H₆O₂F₃⁻ + H₃O⁺ + 2 H₂O", "free_energy_at_25_C_kJ_per_mol": {"ωB97M-V": 29.4, "PBE0-D3(BJ)": 27.4, "r²SCAN-D4": 15.5, "LC-ωPBE-D3(BJ)": 30.1, "CCSD(T)": 41.7, "ωB97M-V in C-PCM": 42.6}, "energy_without_thermal_terms_by_ωB97M-V_kJ_per_mol": -30.1, "centre": "Si2", "centre's_charge": 1.66, "centre's_neighbours": [{"atoms": "Si2–Si5", "group": "SiH₂(Si), which leaves", "length_ang": 2.359, "bond_order": 0.86, "charge": 0.1}, {"atoms": "Si2–F1", "group": "F", "length_ang": 1.655, "bond_order": 0.57, "charge": -0.59, "hydrogen_bonds_accepted": 1, "angle_from_the_leaving_atom": 124}, {"atoms": "Si2–F3", "group": "F", "length_ang": 1.698, "bond_order": 0.51, "charge": -0.64, "hydrogen_bonds_accepted": 0, "angle_from_the_leaving_atom": 89}, {"atoms": "Si2–F4", "group": "F", "length_ang": 1.638, "bond_order": 0.6, "charge": -0.6, "hydrogen_bonds_accepted": 0, "angle_from_the_leaving_atom": 126}, {"atoms": "Si2–O8", "group": "O(O)", "length_ang": 1.801, "bond_order": 0.51, "charge": -0.53, "hydrogen_bonds_accepted": 1, "angle_from_the_leaving_atom": 87}], "imaginary_modes_counted_as_real_per_cm": ["52i"]}, {"point": "saddle 3", "what": "Between the two ends of its descents, Si5–O7 forms, Si2–Si5 breaks, O7–O8 breaks and H17 moves from O10 to O8.", "unstable_mode_per_cm": "340i", "that_mode_mostly_changes": ["O7–O8", "Si5–O7"], "free_energy_at_25_C_kJ_per_mol": {"ωB97M-V": 58.5, "PBE0-D3(BJ)": 45.1, "r²SCAN-D4": 9.8, "LC-ωPBE-D3(BJ)": 75.9, "CCSD(T)": 61.0, "ωB97M-V in C-PCM": 68.8}, "energy_without_thermal_terms_by_ωB97M-V_kJ_per_mol": 2.8, "centre": "Si2", "centre's_charge": 1.75, "centre's_neighbours": [{"atoms": "Si2–Si5", "group": "SiH₂(Si), which leaves", "length_ang": 2.438, "bond_order": 0.68, "charge": 0.13}, {"atoms": "Si2–F1", "group": "F", "length_ang": 1.645, "bond_order": 0.57, "charge": -0.6, "hydrogen_bonds_accepted": 0, "angle_from_the_leaving_atom": 93}, {"atoms": "Si2–F3", "group": "F", "length_ang": 1.669, "bond_order": 0.55, "charge": -0.59, "hydrogen_bonds_accepted": 1, "angle_from_the_leaving_atom": 169}, {"atoms": "Si2–F4", "group": "F", "length_ang": 1.65, "bond_order": 0.56, "charge": -0.59, "hydrogen_bonds_accepted": 1, "angle_from_the_leaving_atom": 95}, {"atoms": "Si2–O7", "group": "O(O)", "length_ang": 1.684, "bond_order": 0.71, "charge": -0.57, "hydrogen_bonds_accepted": 0, "angle_from_the_leaving_atom": 75}], "other_changing_bonds": [{"atoms": "Si5–O7", "length_ang": 2.574, "bond_order": 0.15}, {"atoms": "O7–O8", "length_ang": 1.61, "bond_order": 0.8}, {"atoms": "O8–H17", "length_ang": 1.548, "bond_order": 0.18}, {"atoms": "O10–H17", "length_ang": 1.027, "bond_order": 0.65}]}, {"point": "the products' complex", "molecules": "Si₃H₆O₂F₃⁻ + H₃O⁺ + 2 H₂O", "free_energy_at_25_C_kJ_per_mol": {"ωB97M-V": -511.5, "PBE0-D3(BJ)": -492.2, "r²SCAN-D4": -514.0, "LC-ωPBE-D3(BJ)": -506.7, "CCSD(T)": -506.1, "ωB97M-V in C-PCM": -502.8}, "energy_without_thermal_terms_by_ωB97M-V_kJ_per_mol": -581.2, "centre": "Si2", "centre's_charge": 2.0, "centre's_neighbours": [{"atoms": "Si2–Si5", "group": "SiH₂(O)(Si), which leaves", "length_ang": 3.049, "bond_order": 0, "charge": 0.85}, {"atoms": "Si2–F1", "group": "F", "length_ang": 1.64, "bond_order": 0.6, "charge": -0.6, "hydrogen_bonds_accepted": 0}, {"atoms": "Si2–F3", "group": "F", "length_ang": 1.686, "bond_order": 0.51, "charge": -0.65, "hydrogen_bonds_accepted": 0}, {"atoms": "Si2–F4", "group": "F", "length_ang": 1.715, "bond_order": 0.49, "charge": -0.64, "hydrogen_bonds_accepted": 0}, {"atoms": "Si2–O7", "group": "O(Si)", "length_ang": 1.672, "bond_order": 0.65, "charge": -1.0, "hydrogen_bonds_accepted": 1}, {"atoms": "Si2–O8", "group": "OH", "length_ang": 1.678, "bond_order": 0.68, "charge": -0.87, "hydrogen_bonds_accepted": 1}]}], "barrier": {"at_25_C_kJ_per_mol": {"ωB97M-V": 58.5, "PBE0-D3(BJ)": 45.1, "r²SCAN-D4": 25.2, "LC-ωPBE-D3(BJ)": 75.9, "CCSD(T)": 61.0, "ωB97M-V in C-PCM": 68.8}, "range_over_the_methods_kJ_per_mol": 50.7, "that_range_as_percent_of_ωB97M-V's_barrier": 87, "by_ωB97M-V_it_runs": "from the separate reactants to saddle 3", "its_parts_by_ωB97M-V_kJ_per_mol": {"energy_in_a_vacuum": -15.8, "the_continuum": 18.6, "zero_point_energy": 1.1, "thermal_enthalpy": -1.4, "minus_T_times_entropy": 56.1}, "the_same_rise_by_the_structures'_B3LYP-D4_kJ_per_mol": 43.2}, "rates": [{"celsius": 25, "barrier_by_ωB97M-V_kJ_per_mol": 58.5, "log10_of_the_rate_per_second_with_1_mol_per_L_of_etchant": {"ωB97M-V": 2.5, "PBE0-D3(BJ)": 4.9, "r²SCAN-D4": 8.4, "LC-ωPBE-D3(BJ)": -0.5, "CCSD(T)": 2.1, "ωB97M-V in C-PCM": 0.7}, "log10_of_the_dilute_rate_constant_from_the_separate_reactants_by_ωB97M-V_L_per_mol_s": 2.5}, {"celsius": 80, "barrier_by_ωB97M-V_kJ_per_mol": 69.4, "log10_of_the_rate_per_second_with_1_mol_per_L_of_etchant": {"ωB97M-V": 2.6, "PBE0-D3(BJ)": 4.6, "r²SCAN-D4": 7.6, "LC-ωPBE-D3(BJ)": 0.0, "CCSD(T)": 2.2, "ωB97M-V in C-PCM": 1.1}}], "other_minima": [{"point": "intermediate 3", "what": "an adduct", "molecules": "Si₃H₇OF₃ + H₂O₂ + 2 H₂O", "free_energy_at_25_C_kJ_per_mol": {"ωB97M-V": 20.1, "PBE0-D3(BJ)": 18.5, "r²SCAN-D4": 12.8, "LC-ωPBE-D3(BJ)": 16.8, "CCSD(T)": 32.8, "ωB97M-V in C-PCM": 28.8}, "energy_without_thermal_terms_by_ωB97M-V_kJ_per_mol": -35.8, "centre": "Si2", "centre's_charge": 1.67, "centre's_neighbours": [{"atoms": "Si2–Si5", "group": "SiH₂(Si), which leaves", "length_ang": 2.338, "bond_order": 0.89, "charge": 0.1}, {"atoms": "Si2–F1", "group": "F", "length_ang": 1.637, "bond_order": 0.61, "charge": -0.59, "hydrogen_bonds_accepted": 0, "angle_from_the_leaving_atom": 124}, {"atoms": "Si2–F3", "group": "F", "length_ang": 1.697, "bond_order": 0.5, "charge": -0.65, "hydrogen_bonds_accepted": 0, "angle_from_the_leaving_atom": 92}, {"atoms": "Si2–F4", "group": "F", "length_ang": 1.732, "bond_order": 0.46, "charge": -0.62, "hydrogen_bonds_accepted": 1, "angle_from_the_leaving_atom": 92}, {"atoms": "Si2–O9", "group": "OH₂", "length_ang": 1.73, "bond_order": 0.57, "charge": -0.73, "hydrogen_bonds_accepted": 0, "angle_from_the_leaving_atom": 122}], "imaginary_modes_counted_as_real_per_cm": ["76i"]}], "net_reaction": {"about": "That bond's reaction with the neutral reagent, between separate molecules in the continuum with no explicit water, each at 1 mol/L but for water, which is pure. The path's own products may differ from these, as by taking up water. Against eight measured equilibria, ωB97M-V's net reactions are 28 kJ/mol (109%) too favourable for the four in which HF replaces a borate's OH, and 6 (47%) off on average for the rest.", "smiles": "F[Si](F)(F)[SiH2][SiH3] + OO >> F[Si](F)(F)O[SiH2][SiH3] + O", "free_energy_at_25_C_kJ_per_mol": {"ωB97M-V": -524.6, "PBE0-D3(BJ)": -501.7, "r²SCAN-D4": -517.0, "LC-ωPBE-D3(BJ)": -514.8, "CCSD(T)": -538.4, "ωB97M-V in C-PCM": -527.4}, "energy_without_thermal_terms_by_ωB97M-V_kJ_per_mol": -539.0}, "other_saddles_or_held_points": {"about": "These are the structures' own B3LYP-D4 energies, with no thermal terms, above the reactants' complex. None is on the paths above.", "list": [{"between": ["intermediate 3", "an adduct"], "is_a_saddle": true, "energy_kJ_per_mol": 3.6, "changing_bonds_ang": ["O–H 1.15", "O–H 1.27"]}, {"between": ["the reactants' complex", "intermediate 3"], "is_a_saddle": false, "energy_kJ_per_mol": 18.1, "changing_bonds_ang": ["Si–O 3.37"]}]}, "starts_in_the_search": 9083, "series": ["SiF₃ bound to a larger piece of Si or SiGe, in which what changes is the group that leaves", "SiF₃–SiH₂SiH₃ with each etchant"], "structures_ang": {"the separate cluster": ["F 1.133 -1.491 1.855", "Si 0.389 -1.768 0.461", "F -1.086 -2.248 0.869", "F 1.097 -3.078 -0.134", "Si 0.393 0.081 -0.953", "Si -0.690 1.845 0.158", "H -0.310 -0.342 -2.189", "H 1.820 0.372 -1.241", "H 0.030 2.136 1.423", "H -2.086 1.442 0.460", "H -0.690 3.050 -0.709"], "the reactants' complex": ["F -1.813 0.142 -0.792", "Si -0.982 -1.148 -1.271", "F -2.103 -1.956 -2.116", "F -0.808 -2.100 0.011", "Si 0.892 -0.800 -2.604", "Si 2.759 -1.836 -1.623", "O 0.866 0.174 0.125", "O 1.225 -0.274 1.443", "O 0.112 2.680 0.522", "O -1.173 -0.419 2.634", "O -2.228 2.033 1.858", "H 0.576 -1.354 -3.948", "H 1.067 0.668 -2.726", "H 3.502 -2.620 -2.644", "H 2.322 -2.757 -0.545", "H 3.665 -0.808 -1.055", "H 0.638 1.144 0.258", "H 0.336 -0.376 1.893", "H -0.724 2.550 1.029", "H 0.697 3.174 1.117", "H -1.697 -1.123 2.221", "H -1.621 0.419 2.374", "H -2.521 2.600 2.588", "H -2.987 1.987 1.254"], "saddle 1": ["F 0.864 -3.275 0.721", "Si 0.191 -2.200 -0.274", "F -1.085 -1.518 0.441", "F -0.644 -3.269 -1.207", "Si 1.321 -1.079 -1.984", "Si -0.255 0.345 -2.989", "O 1.355 -0.793 1.050", "O 1.139 -0.858 2.470", "O 1.187 1.723 0.486", "O -1.216 0.285 2.980", "O -1.518 2.032 0.848", "H 2.495 -0.329 -1.481", "H 1.770 -2.118 -2.946", "H -0.850 1.245 -1.969", "H -1.336 -0.475 -3.594", "H 0.384 1.166 -4.049", "H 1.326 0.205 0.835", "H 0.220 -0.472 2.602", "H 0.231 1.935 0.614", "H 1.662 2.276 1.125", "H -1.417 0.890 2.229", "H -1.948 -0.350 2.996", "H -1.895 2.905 1.046", "H -1.981 1.729 0.050"], "intermediate 1": ["F -1.300 3.055 0.776", "Si -0.130 1.928 0.426", "F -1.063 1.076 -0.598", "F 0.818 2.968 -0.388", "Si 0.173 1.184 2.623", "Si -1.343 -0.560 3.046", "O 1.379 0.648 -0.121", "O 1.223 -0.687 0.371", "O -0.868 -1.781 -0.932", "O -0.154 -0.909 -3.467", "O 1.956 0.462 -2.555", "H 1.569 0.768 2.898", "H -0.164 2.327 3.514", "H -2.686 -0.184 2.528", "H -0.914 -1.815 2.379", "H -1.458 -0.812 4.507", "H 1.644 0.561 -1.137", "H 0.439 -1.056 -0.129", "H -1.693 -1.359 -0.639", "H -0.982 -2.727 -0.748", "H -0.467 -1.313 -2.625", "H 0.027 -1.656 -4.058", "H 1.224 -0.076 -2.969", "H 2.772 -0.042 -2.700"], "saddle 2": ["F -1.282 3.023 0.894", "Si -0.134 1.882 0.433", "F -1.211 1.087 -0.516", "F 0.717 2.989 -0.418", "Si 0.231 1.146 2.628", "Si -1.297 -0.566 3.126", "O 1.227 0.703 -0.200", "O 1.106 -0.623 0.334", "O -0.973 -1.682 -1.047", "O 0.097 -1.120 -3.517", "O 1.872 0.488 -2.516", "H 1.622 0.688 2.870", "H -0.042 2.280 3.554", "H -2.671 -0.133 2.756", "H -0.981 -1.805 2.370", "H -1.292 -0.891 4.579", "H 1.556 0.598 -1.355", "H 0.352 -1.028 -0.179", "H -1.695 -1.058 -0.861", "H -1.299 -2.554 -0.770", "H -0.345 -1.439 -2.694", "H 0.456 -1.915 -3.943", "H 1.227 -0.164 -2.957", "H 2.758 0.094 -2.571"], "intermediate 2": ["F 0.509 1.556 -1.927", "Si -0.052 0.035 -2.258", "F -1.446 0.689 -2.974", "F 0.521 -0.452 -3.713", "Si -1.441 -1.213 -0.816", "Si -2.507 0.261 0.670", "O 2.658 -0.288 -1.877", "O 1.343 -0.711 -1.397", "O 1.753 -0.074 1.067", "O 1.080 2.378 0.727", "O 0.275 -1.262 2.816", "H -2.488 -1.875 -1.643", "H -0.744 -2.269 -0.036", "H -3.409 -0.465 1.605", "H -1.508 1.007 1.479", "H -3.321 1.249 -0.087", "H -0.289 -0.628 3.289", "H 1.156 -0.546 1.750", "H 1.486 0.918 1.029", "H 1.556 -0.429 0.129", "H 0.252 2.583 1.192", "H 0.830 2.318 -0.215", "H 0.813 -1.683 3.506", "H 2.973 -1.099 -2.314"], "saddle 3": ["F -2.034 -1.790 -0.676", "Si -1.004 -0.601 -0.197", "F -1.378 -0.875 1.407", "F 0.514 -1.229 -0.042", "Si -0.677 0.198 -2.477", "Si -0.187 -1.688 -3.797", "O -1.189 1.070 -0.110", "O -1.448 1.812 1.295", "O 2.426 0.856 0.528", "O 0.848 1.593 2.427", "O 0.348 -0.648 3.581", "H 0.455 1.156 -2.615", "H -1.885 0.850 -3.058", "H 0.979 -2.428 -3.241", "H 0.138 -1.327 -5.206", "H -1.346 -2.622 -3.825", "H -0.056 1.768 1.971", "H -1.620 2.701 0.936", "H 3.318 0.620 0.828", "H 2.028 0.021 0.219", "H 0.701 0.741 2.977", "H 1.511 1.339 1.688", "H -0.101 -0.591 4.440", "H -0.340 -0.926 2.944"], "the products' complex": ["F -2.123 -2.701 -1.261", "Si -1.409 -1.371 -0.622", "F -0.847 -2.302 0.667", "F -2.036 -0.450 -1.926", "Si 0.775 0.017 -2.236", "Si 0.288 2.246 -1.677", "O 0.160 -1.028 -1.090", "O -2.216 -0.389 0.474", "O 1.439 0.655 2.150", "O 2.084 -1.380 0.821", "O -0.987 0.492 2.687", "H 2.247 -0.183 -2.193", "H 0.306 -0.340 -3.597", "H 0.994 3.172 -2.603", "H -1.168 2.537 -1.732", "H 0.767 2.519 -0.293", "H 1.559 1.427 1.567", "H -2.719 0.332 0.067", "H 1.725 -0.199 1.610", "H -1.475 0.132 1.896", "H 1.360 -1.437 0.150", "H 2.015 -2.187 1.355", "H -1.139 -0.142 3.406", "H 0.401 0.581 2.380"], "intermediate 3": ["F 1.871 -2.005 1.825", "Si 1.254 -0.908 0.779", "F 2.243 -1.486 -0.473", "F 0.115 -0.416 1.988", "Si 2.072 1.269 0.529", "Si 0.863 2.241 -1.235", "O -1.552 1.694 2.290", "O -2.510 1.519 1.234", "O -0.109 -1.481 -0.120", "O -2.518 -1.127 0.453", "O -0.064 -2.538 -2.443", "H 1.896 2.098 1.751", "H 3.515 1.264 0.165", "H 1.363 3.599 -1.581", "H -0.574 2.362 -0.869", "H 0.954 1.385 -2.448", "H -0.952 0.919 2.175", "H -2.127 2.033 0.497", "H -1.112 -1.344 0.161", "H -0.030 -1.905 -1.052", "H -2.594 -0.193 0.762", "H 0.463 -3.354 -2.479", "H 0.338 -1.953 -3.107", "H -2.806 -1.675 1.200"]}, "run_times": ["search by a learned potential (OrbMol-v2) plus a model of solvation (24 atoms): 968 s on 32 vCPUs (AMD EPYC).", "convergence of saddles, with the descents to their ends, by B3LYP-D4 in C-PCM water, in PySCF, 6 runs (24 atoms): 293 to 1,330 s each on 8 vCPUs (AMD EPYC).", "relaxation of the lowest candidates by B3LYP-D4 in C-PCM water, in PySCF, 9 runs (24 atoms): 76 to 626 s each on 8 vCPUs (AMD EPYC, Intel Xeon).", "vibrations by B3LYP-D4 in C-PCM water, in PySCF, 9 runs (12 to 24 atoms): 76 to 851 s each on 16 vCPUs (AMD EPYC, Intel Xeon).", "def2-TZVPD single points in PySCF, in four functionals in SMD water, and in ωB97M-V also in C-PCM and a vacuum, 15 runs (3 to 24 atoms): 18 to 1,224 s each on 4 vCPUs (AMD EPYC, Intel Xeon).", "search by a learned potential (OrbMol-v2) plus a model of solvation, 3 runs (11 to 13 atoms): 16 to 121 s each on 16 vCPUs (AMD EPYC).", "relaxation of the lowest candidates by B3LYP-D4 in C-PCM water, in PySCF, 5 runs (3 to 13 atoms): 17 to 388 s each on 4 vCPUs (AMD EPYC, Intel Xeon).", "vibrations by B3LYP-D4 in C-PCM water, in PySCF, 4 runs (3 to 13 atoms): 7 to 250 s each on 4 vCPUs (AMD EPYC, Intel Xeon).", "search by a learned potential (OrbMol-v2) plus a model of solvation, 2 runs (3 to 4 atoms): 10 to 60 s each on 4 vCPUs (AMD EPYC)."]}